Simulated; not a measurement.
{"formula": "Cd3BeTe4", "space_group": "P-43m", "property": "infrared spectrum", "method": {"name": "r²SCAN+rVV10, from the harmonic vibrations at Γ and the Born charges, with the response to a field in r²SCAN", "program": "dft", "known_error": "In our tests of r²SCAN on 200 measured infrared and Raman lines of 41 crystals, half of the frequencies were within 1.6% and nine in ten within 7%, soft ones worst, but no intensity was compared with a measurement."}, "notes": ["By symmetry, the optical modes are A1 + E, seen in Raman spectra alone; 4T2, seen in both Raman and infrared spectra; and 2T1, seen in neither.", "Only a few kinds of bond are examined in naming a mode's motion, so it may also stretch others.", "The lines are at their harmonic, transverse frequencies. Stability away from Γ wasn't calculated. Intensities are areas, averaged over directions and for a mole of the formula as it's written. A relative one has the largest as 100, and is null where symmetry forbids the line. Only the main shares of the kinetic energy are given.", "The values leave out spin–orbit coupling.", "The remaining notes are on the crystal's structure and ground state.", "The gap in r²SCAN+rVV10 is typically 20 to 30% too narrow, by our tests.", "With spin–orbit coupling a gap in r²SCAN+rVV10 is usually too narrow, so it needn't be nearer the real one than the gap without."], "values": {"infrared_active_lines": 4, "strongest_line_cm-1": 394, "its_intensity_km_per_mol": 1004, "total_intensity_km_per_mol": 1652, "highest_polar_longitudinal_frequency_cm-1": 406, "lines": [{"frequency_cm-1": 36, "symmetry": "T1", "relative_intensity": null, "raman_active": false, "kinetic_energy": "Cd 58%, Te 42%"}, {"frequency_cm-1": 55, "symmetry": "T2", "relative_intensity": 1, "raman_active": true, "kinetic_energy": "Cd 49%, Te 49%"}, {"frequency_cm-1": 134, "symmetry": "A1", "relative_intensity": null, "raman_active": true, "kinetic_energy": "Te 100%", "motion": "stretches Be–Te symmetrically"}, {"frequency_cm-1": 138, "symmetry": "E", "relative_intensity": null, "raman_active": true, "kinetic_energy": "Te 100%", "motion": "bends BeTe₄ groups"}, {"frequency_cm-1": 141, "symmetry": "T2", "relative_intensity": 0, "raman_active": true, "kinetic_energy": "Te 52%, Cd 48%", "motion": "stretches Cd–Te"}, {"frequency_cm-1": 143, "symmetry": "T2", "relative_intensity": 63, "raman_active": true, "kinetic_energy": "Cd 63%, Te 36%", "motion": "stretches Cd–Te"}, {"frequency_cm-1": 157, "symmetry": "T1", "relative_intensity": null, "raman_active": false, "kinetic_energy": "Te 58%, Cd 42%", "motion": "turns BeTe₄ groups"}, {"frequency_cm-1": 394, "symmetry": "T2", "relative_intensity": 100, "raman_active": true, "kinetic_energy": "Be 96%", "motion": "stretches Be–Te antisymmetrically"}]}, "structure": {"cell": {"a": 6.294}, "sites": [["Cd", "3c", 0, 0.5, 0.5], ["Be", "1a", 0, 0, 0], ["Te", "4e", 0.2278, 0.2278, 0.2278]], "relaxed_in": "r²SCAN+rVV10", "starting_structure": "a calculated one, made by putting other elements into a structure from the Materials Project or the Crystallography Open Database and relaxing it with the learned potential PET-OMat"}, "ground_state": {"method": "r²SCAN+rVV10", "program": "dft", "energy_above_hull_meV_per_atom": 30, "magnetic_order": "none"}, "notes_on_the_results": {"notes": ["The Born charges, as means over directions and each element's atoms, are 2.19 for Cd, 1.65 for Be and −2.06 for Te. A flat surface's strongest phonon polariton, at which the permittivity is −1, lies at 404 cm⁻¹."]}, "run_times": {"this_property": ["r²SCAN+rVV10 finite-difference Γ-point phonons with their ground state (8 atoms, 54 k-points): 16 s on 16 vCPUs (AMD EPYC 9R45).", "r²SCAN DFPT permittivity and Born charges with their ground state (8 atoms, 54 k-points, further k-points of its own for the field's response): 75 s on 4 vCPUs (Intel Xeon 6975P-C).", "Together these used 9.3 vCPU-minutes."]}}